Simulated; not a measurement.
{"formula": "MgGa2Bi", "space_group": "P4/mmm", "property": "relaxed structure and formation energy", "method": {"name": "r²SCAN", "program": "our DFT code", "known_error": "On compounds other than oxides and halides in our tests, it missed measured formation enthalpies by 0.06 eV per atom and volumes by 1.6% on average. Its competing phases and elements may have used any of our builds. Put on one zero, their energies agreed within 0.13 meV per atom in nine of ten, but about one magnetic run in fifty ended in another state."}, "notes": ["A learned potential took the relaxation's first steps, and DFT finished it. No distortion of lower symmetry was looked for, except any that an order of spins or orbitals brings, so the crystal may be unstable against one.", "The values with spin–orbit coupling rest on a further run, with no atom moved. All the others leave it out. In our tests on six compounds, our DFT code and VASP differed by 0.01 eV per atom on average in the coupling's effect on the formation energy.", "The hull is built from a list of measured and predicted phases of these elements, in the same method. Most of those were relaxed by a learned potential and then loosely by DFT, which in a few left the potential's cell as it was.", "Without spin–orbit coupling, which lowers free atoms of Tl, Pb, Bi and Po, the cohesive energy is too high.", "The states at the Fermi level are averaged over about 0.1 eV.", "The formation energy is relative to hcp Mg, α-Ga and rhombohedral Bi.", "Our list of phases has no other structure of this formula, so none was compared."], "structure": {"cell": {"a": 4.279, "c": 4.966}, "sites": [["Mg", "1a", 0, 0, 0], ["Ga", "2e", 0, 0.5, 0.5], ["Bi", "1c", 0.5, 0.5, 0]], "relaxed_in": "r²SCAN", "before_relaxation": {"source": "a calculated one from the Alexandria database", "space_group": "P4/mmm", "cell": {"a": 4.412, "c": 4.82}, "sites": [["Mg", "1a", 0, 0, 0], ["Ga", "2e", 0, 0.5, 0.5], ["Bi", "1c", 0.5, 0.5, 0]]}}, "values": {"formation_energy_eV_per_atom": 0.062, "energy_above_hull_meV_per_atom": 201, "cohesive_energy_eV_per_atom": 2.36, "band_gap_eV": 0.0, "states_at_fermi_level_per_eV_per_atom": 0.32, "unenhanced_sommerfeld_coefficient_mJ_per_K2_per_mol_of_atoms": 0.75, "density_g_per_cm3": 6.81, "volume_Å3_per_atom": 22.73, "magnetic_order": "none", "formation_energy_with_spin_orbit_eV_per_atom": 0.075, "band_gap_with_spin_orbit_eV": 0.0, "states_at_fermi_level_with_spin_orbit_per_eV_per_atom": 0.32, "dimensions_of_bonding": 3, "is_polar": false, "nearest_neighbours_Å": {"Ga–Ga": 3.03, "Mg–Bi": 3.03}, "neighbours": {"Mg": "4 Bi at 3.03 Å and 8 Ga at 3.28 Å [cuboctahedron]", "Ga": "4 Ga at 3.03 Å, 4 Mg at 3.28 Å and 4 Bi at 3.28 Å [cuboctahedron]", "Bi": "4 Mg at 3.03 Å and 8 Ga at 3.28 Å [cuboctahedron]"}, "lowest_mixture_of_other_formulas": [{"formula": "Mg3Bi2", "space_group": "Ia-3", "share_of_atoms": 0.417, "formation_energy_eV_per_atom": -0.324, "structure_is_from": "the Materials Project"}, {"formula": "Ga", "share_of_atoms": 0.417}, {"formula": "GaBi", "space_group": "F-43m", "share_of_atoms": 0.167, "formation_energy_eV_per_atom": -0.025, "structure_is_from": "the Materials Project"}], "energy_above_that_mixture_meV_per_atom": 201}, "notes_on_the_results": {"notes": ["No moments survive from a start with parallel spins."]}, "run_times": {"relaxation_and_ground_state": ["The learned potential PET-MAD, first guess at the structure, which DFT may not use (4 atoms): 12 s on 4 vCPUs (AMD EPYC).", "Our DFT code, r²SCAN single point, 3 runs (4 atoms): from 5 s (320 k-points, light settings) to 6 s (320 k-points, spin-polarised, light settings) on 4 vCPUs (AMD EPYC), summing to 17 s.", "Our DFT code, r²SCAN relaxation, 2 runs (4 atoms, 400 k-points): 8 s (2 steps) and 18 s (9 steps) on 4 vCPUs.", "Our DFT code, r²SCAN relaxation (4 atoms, 2,178 k-points, 6 steps): 16 s on 16 vCPUs (AMD EPYC).", "Our DFT code, r²SCAN single point with band energies (4 atoms, 490 k-points, bands at 228 k-points): 10 s on 4 vCPUs (AMD EPYC).", "Our DFT code, r²SCAN single point with density of states (4 atoms, 1,728 k-points): 24 s on 4 vCPUs (AMD EPYC).", "Our DFT code, r²SCAN+SOC single point with density of states (4 atoms, 1,728 k-points): 13 s on 16 vCPUs (AMD EPYC).", "Together these used 14 vCPU-minutes."]}}